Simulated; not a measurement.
{"material": "amorphous SiO₂/largely crystalline HfO₂ with an oxide layer of 50% In and 50% Na", "family": "dipole layers between amorphous silica and largely crystalline hafnia", "design": {"dopant": "Na", "codopant": "In", "share": 50}, "added_cations_1e14_per_cm2": {"In": 3.63, "Na": 3.63}, "method": "Learned potentials made this structure. NEP89 quenched the two films, and PET-MAD relaxed them, and then, with every mass set to 25 u, melted the middle of the stack at 5000 K, held it at 3200 K for 4.5 ps, cooled it to 1400 K in 9 ps and then to 100 K, and relaxed it. r²SCAN at 500 eV (PAW, Γ point, dipole correction) then relaxed it for up to 12 steps, towards 0.12 eV/Å. Atoms tagged 0 stayed where the potentials put them, and those tagged 2 moved as one body. The undoped stacks' and crystalline oxides' values were calculated beforehand in the DFT code, with the same PAW files. A threshold shift is the vacuum step of a blank, which is the same stack with a layer of HfO₂, less this stack's.", "check_against_measurements": "This method missed its check: for six elements, differences between mean shifts were 0.32 V off, where 0.25 was allowed and predicting no change gives 0.44. That supports a large change's direction, and not its size. The other quantities are unchecked. No measured shift was compared for In. No measured shift was compared for Na.", "limits": "There is no silicon channel, gate metal or fixed charge, and the layer was put at the interface by hand. The potentials have no explicit long-range electrostatics. PET-MAD's energies favour large dipoles more than r²SCAN's do, so it probably exaggerates differences between layers. The slab's free faces can set its gap. The melt's height is fixed by an assumed volume for each oxide, which the added thickness mostly repeats.", "note": "This is one small glass. Its step scatters from glass to glass by 0.6 to 1.2 V, depending on the layer, so only the mean of many is a prediction. A state's shares are as the DFT code divides it among the atoms, and another division would give other shares.", "zero_of_the_shifts": "The blank only adds HfO₂ to HfO₂, which should shift nothing, yet its vacuum step lies 0.26 ± 0.05 V from that of the stack with no layer, for an unknown cause. So the zero of these shifts is unsure by about that much, and those from the blank were mostly more negative than the measured ones.", "threshold_shift_of_all_cells_V": {"mean": -0.918, "standard_error": 0.085, "cells": 128, "mean_from_the_stack_with_no_layer": -0.653}, "r2SCAN": {"vacuum_step_hafnia_less_silica_eV": -1.089, "slab_gap_eV": 2.693, "highest_filled_state_shares": {"O": 0.95, "Si": 0.03, "Hf": 0.0, "Na": 0.0, "In": 0.01}, "lowest_empty_state_shares": {"O": 0.55, "Si": 0.01, "Hf": 0.12, "Na": 0.01, "In": 0.32}, "threshold_shift_V": -0.082, "largest_force_left_eV_per_angstrom": 0.116, "dopants": {"In": {"effective_coordination_number": 4.82, "oxygen_bond_angstrom": 2.144, "share_of_its_oxygens_on_Si": 0.25, "share_of_its_oxygens_on_Hf": 0.81}, "Na": {"effective_coordination_number": 3.98, "oxygen_bond_angstrom": 2.322, "share_of_its_oxygens_on_Si": 0.67, "share_of_its_oxygens_on_Hf": 0.47}}, "Si_O_Si_bridges": 45, "oxygens_on_one_Si": 7, "O_O_bonds": 0}, "structure_from_the_learned_potentials": {"cell_angstrom": [10.5, 10.5, 28.0], "elements": "O O O O O Si Si O O O O O O O Si O O Si O O O Si Si Si Si O O Si O O O Si O Si O O O O O O O Si O O O Si O Si O O Si Si O O Si O Si O O Si Si O O O Si O Si O O Si O Si Hf Hf Hf Hf Hf O O O O Hf O O Hf O Hf Hf Hf O O O O Hf O Hf O O O O O O O O O O O O O O O Hf Hf O Hf O Hf O O O Hf O Hf O O O O Hf O Hf O Hf Hf Hf O O O O O O O O O Hf O Na O Na In O O In Na In O O O In Na O", "tags": "1110111100111110000111101000101100000110110110000100000100101100011000012121212121222121221112221112222122112112122122121111221111112122122122111111111111111111", "positions_angstrom": [[1.443, 0.397, 12.369], [2.484, 7.282, 10.148], [2.383, 4.765, 9.826], [6.349, 4.383, 5.58], [6.934, 8.849, 9.299], [3.177, 4.436, 13.3], [3.127, 5.928, 10.747], [4.757, 5.948, 10.808], [3.03, 7.819, 5.933], [0.044, 4.913, 8.311], [0.168, 0.412, 9.552], [9.935, 9.118, 13.755], [7.828, 9.425, 12.028], [7.142, 4.686, 10.942], [2.78, 10.059, 11.976], [4.617, 9.996, 6.101], [5.6, 1.878, 5.587], [1.66, 4.864, 8.367], [2.139, 3.711, 7.335], [2.613, 5.606, 12.261], [7.3, 7.154, 11.205], [7.748, 3.204, 10.569], [2.461, 8.651, 9.243], [7.954, 4.515, 5.845], [6.361, 5.996, 10.483], [3.749, 8.804, 8.282], [10.024, 2.492, 7.266], [2.183, 3.877, 5.714], [6.968, 2.708, 9.252], [4.959, 3.397, 7.66], [2.616, 9.72, 10.404], [9.096, 10.223, 12.875], [3.728, 3.622, 5.284], [8.817, 10.15, 5.981], [9.662, 0.844, 5.249], [1.021, 2.878, 5.119], [1.15, 9.013, 8.279], [3.97, 0.699, 11.936], [6.423, 6.306, 8.905], [2.187, 6.271, 7.772], [0.279, 2.647, 11.87], [3.412, 2.071, 11.143], [5.723, 0.973, 8.059], [9.391, 8.571, 9.873], [2.995, 8.801, 12.915], [6.803, 7.678, 8.132], [1.872, 5.429, 5.305], [10.202, 9.527, 8.763], [5.679, 7.827, 6.963], [2.039, 1.834, 10.372], [5.149, 3.364, 6.032], [10.038, 2.383, 5.638], [9.385, 9.998, 7.482], [8.171, 4.303, 7.46], [5.798, 0.552, 6.477], [4.574, 2.386, 10.074], [9.48, 3.697, 8.208], [8.848, 3.365, 5.098], [9.671, 0.46, 11.636], [4.233, 8.568, 6.767], [7.92, 8.554, 10.609], [9.213, 3.426, 9.798], [7.244, 10.468, 6.097], [8.555, 5.945, 5.328], [9.135, 7.288, 6.047], [3.45, 3.181, 12.309], [5.498, 2.386, 8.78], [8.223, 7.359, 7.406], [0.26, 7.228, 6.225], [1.817, 6.752, 6.261], [8.934, 8.699, 5.246], [0.569, 1.192, 11.035], [0.781, 1.296, 22.465], [4.834, 4.623, 18.831], [3.375, 3.047, 21.38], [7.484, 10.025, 17.812], [8.624, 6.546, 21.357], [3.613, 3.03, 19.248], [2.259, 4.795, 21.085], [8.736, 4.525, 17.175], [7.504, 4.797, 21.073], [5.61, 5.022, 15.649], [4.746, 3.051, 22.854], [7.188, 10.041, 22.89], [6.04, 1.295, 22.477], [3.552, 8.405, 17.176], [3.376, 6.548, 21.378], [0.273, 5.43, 15.097], [8.622, 10.046, 21.356], [1.933, 3.044, 22.902], [8.869, 0.721, 14.173], [3.812, 6.518, 19.112], [6.116, 3.018, 18.797], [6.041, 4.796, 22.474], [9.99, 3.046, 22.832], [0.785, 4.794, 22.467], [8.834, 2.979, 19.212], [8.914, 6.348, 19.039], [6.654, 3.396, 15.666], [4.786, 1.303, 20.895], [4.786, 8.297, 20.894], [7.189, 6.546, 22.888], [1.931, 6.547, 22.894], [4.53, 4.916, 13.997], [7.505, 8.296, 21.07], [10.033, 1.3, 20.876], [9.834, 3.791, 14.59], [9.58, 6.702, 15.977], [10.033, 8.3, 20.877], [8.925, 1.258, 17.098], [0.812, 2.862, 18.478], [6.042, 8.294, 22.472], [10.031, 10.311, 15.69], [7.189, 3.048, 22.89], [0.785, 8.297, 22.465], [6.579, 8.123, 17.826], [3.374, 10.05, 21.377], [4.745, 10.05, 22.849], [8.675, 9.094, 16.485], [1.93, 10.047, 22.898], [4.824, 8.454, 18.806], [0.109, 6.383, 13.36], [7.551, 2.842, 17.362], [0.688, 10.362, 17.875], [9.992, 6.548, 22.832], [4.745, 6.548, 22.854], [3.845, 4.615, 16.94], [7.985, 6.656, 17.131], [8.745, 10.258, 19.281], [2.44, 10.145, 17.071], [6.894, 6.443, 15.365], [10.032, 4.656, 18.677], [8.622, 3.047, 21.357], [4.848, 1.329, 18.716], [2.257, 1.299, 21.082], [10.033, 4.795, 20.879], [6.24, 5.43, 17.664], [2.26, 8.3, 21.084], [4.783, 4.801, 20.894], [5.927, 10.115, 19.198], [9.989, 10.052, 22.831], [7.504, 1.296, 21.079], [3.447, 10.092, 19.098], [10.14, 1.274, 18.809], [1.351, 9.36, 15.553], [0.091, 4.857, 11.58], [1.077, 5.102, 17.292], [7.941, 2.838, 13.886], [2.163, 3.074, 16.866], [6.332, 1.079, 17.223], [1.035, 1.508, 15.707], [2.68, 6.477, 17.124], [8.434, 7.253, 13.86], [1.366, 8.008, 13.858], [7.586, 2.3, 11.821], [3.486, 1.373, 17.093], [2.073, 3.931, 14.42], [0.623, 2.361, 13.84], [6.188, 0.646, 11.697], [2.092, 6.554, 15.197]]}, "structure_after_r2SCAN": {"cell_angstrom": [10.5, 10.5, 28.0], "elements": "O O O O O Si Si O O O O O O O Si O O Si O O O Si Si Si Si O O Si O O O Si O Si O O O O O O O Si O O O Si O Si O O Si Si O O Si O Si O O Si Si O O O Si O Si O O Si O Si Hf Hf Hf Hf Hf O O O O Hf O O Hf O Hf Hf Hf O O O O Hf O Hf O O O O O O O O O O O O O O O Hf Hf O Hf O Hf O O O Hf O Hf O O O O Hf O Hf O Hf Hf Hf O O O O O O O O O Hf O Na O Na In O O In Na In O O O In Na O", "tags": "1110111100111110000111101000101100000110110110000100000100101100011000012121212121222121221112221112222122112112122122121111221111112122122122111111111111111111", "positions_angstrom": [[1.332, 0.358, 12.296], [2.443, 7.274, 10.121], [2.417, 4.74, 9.791], [6.349, 4.383, 5.58], [6.9, 8.874, 9.25], [2.908, 4.406, 13.218], [3.076, 5.927, 10.736], [4.709, 5.962, 10.846], [3.03, 7.819, 5.933], [0.044, 4.913, 8.311], [0.14, 0.415, 9.516], [9.698, 9.095, 13.59], [7.66, 9.517, 11.885], [7.096, 4.696, 10.954], [2.696, 10.04, 11.976], [4.617, 9.996, 6.101], [5.6, 1.878, 5.587], [1.66, 4.864, 8.367], [2.139, 3.711, 7.335], [2.408, 5.609, 12.187], [7.252, 7.182, 11.184], [7.702, 3.218, 10.541], [2.458, 8.65, 9.233], [7.954, 4.515, 5.845], [6.312, 6.005, 10.492], [3.749, 8.804, 8.282], [10.024, 2.492, 7.266], [2.183, 3.877, 5.714], [6.928, 2.767, 9.213], [4.959, 3.397, 7.66], [2.636, 9.709, 10.395], [8.917, 10.259, 12.742], [3.728, 3.622, 5.284], [8.817, 10.15, 5.981], [9.662, 0.844, 5.249], [1.021, 2.878, 5.119], [1.15, 9.013, 8.279], [3.871, 0.699, 11.976], [6.392, 6.32, 8.915], [2.187, 6.271, 7.772], [0.248, 2.653, 11.752], [3.345, 2.044, 11.114], [5.723, 0.973, 8.059], [9.36, 8.576, 9.864], [2.842, 8.773, 12.916], [6.803, 7.678, 8.132], [1.872, 5.429, 5.305], [10.202, 9.527, 8.763], [5.679, 7.827, 6.963], [2.007, 1.791, 10.301], [5.149, 3.364, 6.032], [10.038, 2.383, 5.638], [9.385, 9.998, 7.482], [8.171, 4.303, 7.46], [5.798, 0.552, 6.477], [4.568, 2.312, 10.088], [9.48, 3.697, 8.208], [8.848, 3.365, 5.098], [9.573, 0.508, 11.554], [4.233, 8.568, 6.767], [7.865, 8.572, 10.553], [9.172, 3.442, 9.786], [7.244, 10.468, 6.097], [8.555, 5.945, 5.328], [9.135, 7.288, 6.047], [3.325, 3.201, 12.22], [5.469, 2.378, 8.776], [8.223, 7.359, 7.406], [0.26, 7.228, 6.225], [1.817, 6.752, 6.261], [8.934, 8.699, 5.246], [0.52, 1.187, 10.974], [0.362, 1.15, 22.229], [4.458, 4.502, 18.61], [2.956, 2.901, 21.144], [7.099, 9.897, 17.573], [8.205, 6.4, 21.121], [3.214, 2.904, 19.006], [1.84, 4.649, 20.849], [8.355, 4.413, 16.959], [7.085, 4.651, 20.836], [5.324, 4.948, 15.514], [4.327, 2.905, 22.618], [6.769, 9.895, 22.654], [5.621, 1.149, 22.24], [3.232, 8.292, 16.944], [2.957, 6.402, 21.141], [-0.035, 5.372, 14.902], [8.203, 9.9, 21.12], [1.514, 2.898, 22.665], [8.652, 0.722, 14.046], [3.4, 6.395, 18.897], [5.727, 2.901, 18.567], [5.622, 4.65, 22.238], [9.572, 2.9, 22.596], [0.366, 4.648, 22.231], [8.44, 2.84, 18.98], [8.547, 6.218, 18.834], [6.283, 3.281, 15.488], [4.367, 1.157, 20.659], [4.367, 8.151, 20.657], [6.77, 6.401, 22.652], [1.512, 6.401, 22.658], [4.238, 4.931, 13.903], [7.086, 8.15, 20.833], [9.614, 1.154, 20.639], [9.528, 3.737, 14.397], [9.316, 6.637, 15.832], [9.614, 8.154, 20.641], [8.562, 1.126, 16.882], [0.42, 2.727, 18.27], [5.623, 8.148, 22.236], [9.725, 10.176, 15.549], [6.77, 2.902, 22.654], [0.366, 8.152, 22.229], [6.217, 8.008, 17.609], [2.955, 9.904, 21.14], [4.326, 9.904, 22.612], [8.3, 8.966, 16.255], [1.511, 9.901, 22.662], [4.464, 8.326, 18.585], [-0.176, 6.352, 13.171], [7.188, 2.705, 17.162], [0.315, 10.234, 17.661], [9.573, 6.402, 22.595], [4.326, 6.402, 22.617], [3.502, 4.499, 16.738], [7.675, 6.59, 16.925], [8.351, 10.118, 19.044], [2.098, 10.025, 16.886], [6.657, 6.305, 15.164], [9.646, 4.525, 18.446], [8.203, 2.901, 21.121], [4.483, 1.207, 18.488], [1.838, 1.153, 20.846], [9.614, 4.649, 20.643], [5.882, 5.374, 17.51], [1.841, 8.154, 20.848], [4.364, 4.655, 20.658], [5.542, 9.99, 18.968], [9.57, 9.906, 22.594], [7.085, 1.15, 20.843], [3.058, 9.952, 18.881], [9.748, 1.14, 18.59], [1.027, 9.2, 15.406], [-0.011, 4.846, 11.42], [0.724, 4.969, 17.09], [7.621, 2.812, 13.788], [1.836, 2.958, 16.716], [5.961, 0.963, 17.005], [0.727, 1.377, 15.558], [2.32, 6.366, 16.93], [8.158, 7.24, 13.689], [1.128, 7.933, 13.68], [7.498, 2.255, 11.741], [3.151, 1.243, 16.88], [1.778, 3.842, 14.268], [0.304, 2.272, 13.731], [6.057, 0.65, 11.458], [1.805, 6.433, 14.988]]}, "run_times": ["melt and quench of 2 cells with the learned potential PET-MAD, 64 runs (160 atoms): 1,886 to 6,805 s each on 4 vCPUs (AMD EPYC, Intel Xeon).", "r²SCAN relaxation, 128 runs (160 atoms): 115 to 591 s each on 16 vCPUs (AMD EPYC, Intel Xeon).", "HSE06 single point, 4 runs (160 atoms): 429 to 851 s each on 16 vCPUs (AMD EPYC, Intel Xeon)."]}